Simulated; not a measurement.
{"formula": "Na2RuTeO6", "space_group": "R3", "property": "magnetic ordering temperature, exchange couplings and magnons", "method": {"name": "r²SCAN fit to collinear orders' energies, with a classical Monte Carlo", "program": "The DFT code and UppASD 6.0.2", "known_error": "On insulators in our tests, it came within a quarter of the measured ordering temperature for 8 of 17, and was mostly too high."}, "notes": ["These values belong to the calculated collinear order, which may well not be the real one, and another order would have others.", "The couplings are from the energies of collinear orders, with the relaxed crystal held. 14 runs were made, in cells of up to 40 atoms. The k-meshes have 40 to 98 points.", "The Curie–Weiss temperature is much rougher than an ordering temperature, and can have the wrong sign where couplings compete.", "A coupling's neighbours are the number of such pairs that an atom of its first site has, on average.", "With the same couplings, quantum spins S would have mean-field and Curie–Weiss temperatures (S + 1)/S times as large as these classical ones.", "The values leave out spin–orbit coupling.", "The remaining notes are on the crystal's structure and ground state.", "The magnetic orders were compared without spin–orbit coupling, which is strong on Ru, and can change which is lowest.", "r²SCAN can choose the wrong magnetic order, or give one to a crystal that really has none."], "caution": "Some of these results are doubtful; see the notes after them.", "values": {"curie_temperature_K": 33, "mean_field_temperature_K": 67, "curie_weiss_temperature_K": 67, "model_keeps_the_order": true, "magnon_bandwidth_meV": 26, "mean_spins_with_what_they_induce_μB": {"Ru": 2.0}, "chief_couplings": [{"pair": "Ru–Ru", "distance_Å": 5.27, "neighbours": 6, "J_meV": 2.91}]}, "structure": {"cell": {"a": 5.27, "c": 15.741}, "sites": [["Na", "3a", 0, 0, 0], ["Na", "3a", 0, 0, 0.2798], ["Ru", "3a", 0, 0, 0.4748], ["Te", "3a", 0, 0, 0.8008], ["O", "9b", 0.0004, 0.3855, 0.0677], ["O", "9b", 0.0582, 0.7106, 0.5412]], "relaxed_in": "r²SCAN", "starting_structure": "a calculated one, made by putting other elements into a structure from the Materials Project or the Crystallography Open Database and relaxing it with the learned potential PET-OMat"}, "ground_state": {"method": "r²SCAN", "program": "dft", "energy_above_hull_meV_per_atom": 0, "magnetic_order": "ferromagnetic", "kind_of_order_is_decided_in_this_method": false}, "notes_on_the_results": {"notes": ["They are fitted to E = −Σ J e·e over pairs of unit vectors, so a positive J favours parallel spins. There are 4 couplings, out to 9.1 Å, which take in those of longer bonds. Of the couplings, 3 are too small to tell from none, and taken as none. The fit misses the energies by 0.07 meV per spin, where those energies span 12 meV per spin.", "All of one atom's couplings add up to: Ru +17.4 meV.", "In the model this order is stable against every small turn, so no spiral, canting or other order lies lower.", "In one direction its order has next to no stiffness, since its layers or chains are hardly coupled or since couplings cancel, and a lone layer or chain of such spins never quite orders. So the Monte Carlo's figure is only an estimate: the temperature at which the order spreads across the finite sample that was simulated, or across one of its layers. Whether and where the real crystal orders would depend on its anisotropy and on quantum fluctuations, which are left out.", "The magnons are from linear spin-wave theory without anisotropy, and some spins twist almost freely, at least in one direction, so no stiffness is given for the long waves.", "The remaining notes are on the crystal's structure and ground state.", "The magnetic order is undecided, since the lowest states are too close to rank with confidence.", "Without a U, the gap in r²SCAN of a compound with moments on an open d shell can be several times too narrow."]}, "run_times": {"this_property": ["r²SCAN single point, 14 runs (spin-polarised): from 11 s (20 atoms, 98 k-points) to 98 s (40 atoms, 45 k-points) on 16 vCPUs (Intel Xeon), summing to 12 min.", "UppASD, classical Heisenberg Monte Carlo temperature scan with the model's ground state and spin waves (1 spin and 3 couplings per cell, supercells of some thousands of spins): 28 s on 16 vCPUs (Intel Xeon).", "Together these used 3.3 vCPU-hours."]}}